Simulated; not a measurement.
{"material": "amorphous Zr₄₀Bi₃₄Te₂₆ oxide", "nominal_atomic_percent": {"Bi": 12.01, "O": 64.66, "Te": 9.19, "Zr": 14.13}, "how_its_cells_were_made": "The learned potential PET-MAD-S 1.6 cooled 6 melts of about 100 atoms (starting temperature 4000 to 4300 K) at 88 to 94 K/ps, with its pressure corrected to DFT's, to 45% of their starting temperature, and then to 300 K in a few ps. VASP, in r²SCAN+rVV10 without spin, then relaxed each glass's atoms and volume at 0 K. Springs kept the hot anions from pairing. So fast a quench leaves more disorder than a real glass has, and the composition may really crystallise or unmix.", "cell": "Number 3 of 6. One cell's values scatter about the glass's.", "atoms_in_the_cell": {"Bi": 12, "O": 64, "Te": 9, "Zr": 14}, "structure": {"method": "A learned potential's quench, last relaxed in r²SCAN+rVV10 by our DFT code.", "cubic_cell_side_angstrom": 11.504, "positions_angstrom": {"Bi": [[6.56, 2.23, 0.19], [3.21, 3.23, 10.08], [7.27, 8.88, 9.74], [2.23, 11.34, 1.12], [10.83, 2.32, 5.4], [11.15, 4.16, 8.87], [8.88, 8.59, 1.58], [5.01, 8.56, 3.89], [0.65, 5.14, 0.9], [7.24, 0.52, 4.01], [7.1, 4.83, 8.22], [0.54, 0.71, 9.22]], "O": [[3.77, 11.21, 2.64], [6.28, 3.83, 6.13], [10.49, 4.53, 5.63], [9.21, 8.47, 6.94], [6.19, 2.73, 8.73], [10.68, 11.12, 5.49], [9.75, 8.18, 10.72], [4.94, 3.75, 0.61], [6.41, 1.02, 1.96], [1.73, 4.67, 9.22], [9.17, 9.43, 3.68], [7.94, 6.17, 6.39], [8.97, 6.17, 8.86], [4.08, 9.44, 6.32], [6.48, 10.22, 3.26], [5.18, 0.68, 11.05], [7.99, 10.53, 5.69], [7.19, 7.26, 11.35], [2.17, 3.83, 0.43], [0.07, 2.55, 10.08], [2.86, 7.47, 2.92], [3.5, 2.36, 2.57], [11.17, 0.09, 11.21], [1.75, 6.76, 0.07], [4.06, 7.56, 10.48], [1.37, 2.55, 4.76], [1.12, 0.33, 3.13], [10.7, 5.01, 10.87], [9.78, 7.02, 4.9], [6.84, 7.34, 3.88], [2.49, 0.73, 10.19], [10.95, 9.16, 1.9], [8.21, 4.75, 3.86], [2.41, 11.47, 5.79], [6.98, 10.09, 11.48], [8.83, 3.35, 8.23], [4.87, 0.47, 7.98], [10.81, 9.85, 8.67], [1.86, 9.2, 1.41], [3.83, 10.06, 0.02], [9.82, 0.95, 7.92], [8.93, 1.91, 0.13], [7.31, 4.76, 10.71], [0.82, 2.72, 7.24], [5.37, 4.4, 3.31], [7.8, 10.66, 8.29], [7.29, 1.28, 6.93], [0.52, 7.35, 9.11], [10.37, 3.16, 3.39], [4.56, 6.2, 1.17], [2.46, 10.29, 8.45], [5.37, 9.54, 8.71], [5.08, 6.4, 5.81], [3.74, 2.52, 5.36], [6.05, 6.87, 8.88], [3.03, 7.32, 7.79], [3.5, 3.01, 7.73], [4.17, 5.12, 9.72], [0.9, 9.16, 4.15], [9.43, 6.53, 1.4], [5.17, 8.73, 1.78], [6.4, 8.74, 6.25], [9.9, 0.31, 2.25], [5.51, 0.54, 5.32]], "Te": [[2.32, 3.53, 6.28], [3.85, 4.21, 2.15], [10.54, 1.5, 0.9], [8.05, 1.66, 8.64], [9.74, 6.6, 6.88], [2.26, 9.81, 6.64], [10.03, 5.03, 3.79], [11.43, 8.81, 10.12], [1.0, 8.0, 2.69]], "Zr": [[8.86, 6.06, 10.96], [4.95, 7.65, 7.37], [2.9, 1.04, 4.04], [2.53, 6.53, 9.52], [3.54, 7.99, 0.86], [8.11, 8.45, 5.05], [6.19, 10.69, 6.96], [10.96, 10.61, 3.57], [5.58, 10.72, 1.24], [6.42, 5.3, 4.74], [4.1, 11.06, 9.63], [5.57, 5.96, 10.97], [9.54, 10.6, 7.14], [5.29, 2.2, 6.82]]}}, "density": {"method": "The volume that VASP's r²SCAN+rVV10 gave after the learned potential's quench.", "known_error": "It was 4% from the measured density (root mean square) in 45 oxide glasses and dense films.", "g_per_cm3": 6.5}, "thermal_conductivity": {"method": "Calculated by the harmonic theory of Allen and Feldman, in r²SCAN+rVV10 without spin, by our plane-wave PAW DFT code. That relaxed the cell's atoms again at its volume, to 0.003 eV/Å, and found its force constants by perturbation theory, at 500 eV and Γ. They were interpolated to 4×4×4 wavevectors, with the long-ranged forces of the Born charges. A mode's diffusivity sums its couplings to the others by the heat flux, and we gave that sum's delta function a Gaussian's standard deviation of 0.96 meV, which is four spacings of the lower half of the modes. The modes have Bose–Einstein statistics, and the structure is frozen at every temperature. Anharmonicity, the long free paths of sound waves, any electrons' heat and a film's interfaces are left out.", "known_error": "It usually reads low, and it failed its check on films. For about 55 bulk oxide glasses at room temperature, it gave a median 0.8 of the measured value, and 0.65 to 1.1 for eight in ten. About a quarter of those were measured as diffusivities, which we multiplied by our own heat capacities. For 19 oxide and nitride films the median was 0.8 too, but that range was 0.5 to 1.6, and it predicted the changes between one laboratory's films no better than assuming none. In–Zn and In–Ga–Zn oxides read 0.45 to 0.75, and no oxide of Hf or Zr could be checked. Other temperatures are nearly unchecked, and the cold values can be much lower still, as Si₃N₄'s was at 100 K.", "at_300_k_w_per_m_k": 0.605, "along_x_y_and_z_at_300_k_w_per_m_k": [0.61, 0.622, 0.584], "by_temperature_w_per_m_k": {"100 K": 0.301, "150 K": 0.416, "200 K": 0.501, "250 K": 0.562, "300 K": 0.605, "400 K": 0.658, "500 K": 0.688, "600 K": 0.705}}, "dielectric_response": {"method": "Perturbation theory in r²SCAN+rVV10 by our DFT code, on a shifted 2×2×2 mesh, with the ions' part from the harmonic modes at Γ. One soft mode can dominate that part in a cell.", "known_error": "These weren't themselves checked against measurements. In 356 oxide cells both constants were a median 2% above those of a method in VASP, whose static constant erred by about 25% against measured oxides. That one was 1.6 to 1.8 times too high for five of nine films with much La or Zr, and only 0.4 to 0.6 of the four highest measured constants, those of Nb₂O₅, SrTa₂O₆, LaLuO₃ and a bismuth borate.", "electronic_dielectric_constant": 4.75, "static_dielectric_constant": 21.4, "mean_born_charges_e": {"Bi": 4.23, "O": -2.5, "Te": 3.99, "Zr": 5.24}}, "run_times": ["r²SCAN+rVV10 relaxation, perturbation theory with a field and Allen–Feldman sums in our DFT code (99 atoms): 677 s on 16 vCPUs (AMD EPYC)."]}